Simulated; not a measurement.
{"property": "capture of carriers at a defect's level", "host": "β-Ga₂O₃", "formula": "Ga2O3", "space_group": "C2/m", "defect": "Ca on a site of Ga next to Cl on a site of O", "symbol": "Ca_Ga–Cl_O", "level": "(+2/+1)", "lies_on": "site 1 of Ga's 2 kinds (4 O at a mean 1.84 Å in the crystal) and site 1 of O's 3 kinds (3 Ga at a mean 1.91 Å in the crystal)", "method": "Every value is calculated by DFT, and not measured, in our plane-wave PAW DFT code. Each is under its method's name: the screened hybrid HSE06; DD-r²SCAN, which is r²SCAN with a share of 1/ε∞ = 0.265 of unscreened exact exchange; the middle-range hybrid HISS; or plain r²SCAN, whose gap is too narrow. The cell has 170 sites, on r²SCAN's lattice, with one mean-value k-point and smooth cutoffs centred on 510 eV (HSE06 and HISS) and 540 eV (DD-r²SCAN and r²SCAN). Each charge's start came from a search of many sites, shapes and spins in r²SCAN and HSE06, on an earlier build. HSE06 relaxed those starts. To find two states that a downhill path joins, one charge's structure is then given the other charge and relaxed. Each method relaxed both states at those spins, and followed each along the line through the minima, with closed shells kept unpolarised. Lower electronic states were searched for at both minima's structures, and not at the other points. The points take a looser SCF tolerance than the default, which moved a test's energy by under 0.2 meV. Where the carrier leaves its orbital on the defect, the difference of the two curves is extended as a straight line. Levels have Kumagai and Oba's correction (Phys. Rev. B 89, 195205), and count from that method's own band edges. The ions beyond the cell are added, as a second vibration that a point charge displaces, to the relaxation energies, Huang–Rhys factors, light, barriers and cross-sections. Cross-sections follow Alkauskas, Yan and Van de Walle (Phys. Rev. B 90, 075202), on each method's anharmonic curves. All take HSE06's electron–phonon coupling with the bands within 26 meV of the edge, uncorrected for the cell's charge, and a point charge's Sommerfeld factor at HSE06's harmonic mean mass. That analysis is by our own code. There is no spin–orbit coupling, dispersion term, vibrational entropy or narrowing of the gap by vibrations.", "lab_check": {"result": "This kind missed most of the marks that were set before it was compared with measurements. Only its levels passed. The figures are HSE06's, mostly for Si, Ge and GaN, and no gate oxide or silicon nitride was checked.", "levels": "Passed in HSE06 and DD-r²SCAN, and missed in the other two. 55 of 57 were found, and missed by 0.13 eV on average (10% of the gap), and by up to 0.67. DD-r²SCAN's missed by 0.13, HISS's by 0.18 and r²SCAN's by 0.28. Differences within a host missed by 0.14 eV, which is 90% of their mean size, though those over 0.2 eV had the right sign in 93% of pairs. The only three in oxides (Ga₂O₃ and ZnO) were all about 0.4 eV too shallow (34 to 71% of their depth). HSE06's gaps of GaN and AlN are 8% too narrow, and the other hybrids' 5 to 16% too wide. Oxides' gaps may be further off.", "relaxation_energies": "Missed. 20 were too large by 0.17 eV on average (53% of the measured mean), as an offset and not a factor, and the other hybrids' were larger still. In GaN about 0.07 eV of that comes from how the measured ones are defined. Changes within a host were good to 28%, and those over 0.1 eV had the right sign in 96% of pairs. Ten phonon energies were 37% too low, largely as they leave out the ions beyond the cell.", "light": "Missed. All 16 energies were too low, by 0.45 eV on average (17%; DD-r²SCAN's missed by 12% and HISS's by 11%) and by up to 1.3 in ZnO, though changes over 0.2 eV within a host all had the right sign. Ten widths in GaN were within 11% on average, but their order was unreliable.", "cross_sections": "Missed badly. 30 of 44 got a value. The 16 that release under three times their relaxation energy were off by a median factor of 10, and by up to 10⁵. The other 14 were off by a median factor of about 6,000, and by up to 10¹⁰ or more, nearly all too low, as were all 7 at attractive centres.", "barriers": "Missed. The cross-sections' own had a value for only 11, which missed by 0.02 eV on average, or as much as their size. Of the 16 classical barriers on the curves, 8 were under 0.1 eV, and the rest were 0.12 to 2.3 eV. So a high barrier or a small cross-section here doesn't show that the real capture is slow."}, "known_error": "A random sample, of 69 levels of 25 defects, was repeated in HSE06 in a cell about twice as large, at one k-point. In gaps over 2 eV the levels moved by 0.3% of the gap on average, the relaxation energies by 1.5% of their mean and the barriers by 5% of theirs. In narrower gaps those were 1.3%, 7% and 27%, the last mostly in a few cases. Cross-sections typically moved under twofold, but at worst by over 10⁵ (in Ge). By the later, fuller set of those repeats, about one in nine distances between the minima, and one in seven Huang–Rhys factors, moved by 10% or more. Searching 26 crossings in all coordinates changed their barriers by about 20% of their mean, and lowered 5 by over 0.1 eV. In a small cell, VASP's HSE06 repeated 172 sums of the two relaxation energies to 0.3% of their mean in the wider gaps, and to 0.5% in the narrower. In one more it ended in another electronic state, and was 55% higher. A barrier that rests on an extended curve is rough. Searching 61 defects again, with three times the random moves, found a lower state at 7 of their 183 stable charges (4%).", "definitions": "Q is the mass-weighted distance along the straight line from the higher charge's minimum (x = 0) to the lower's (x = 1). A charge's relaxation energy is its energy at the other's structure above its own minimum. Its phonon energy is from the cell's curvature along Q about that minimum, and its Huang–Rhys factor counts the phonons in its relaxation. A barrier on the curves is the least classical energy at which the two states meet, with the carrier at its band's edge. Tunnelling or a crossing off the line can make a real activation energy far lower, and a repulsive centre's field adds to it. Marcus's is (released − λ)²/4λ, for the mean relaxation energy λ, where the two are within twofold. A capture is inverted if it releases more than the final charge's relaxation energy. Light's energies are vertical ones, between the level and that band's edge. They're given where they lie in the gap and both charges keep the carrier on the defect, and don't show that it glows. A width is at half height, for a Gaussian. It takes one vibration along the line for all those in the cell, and so is narrower than they would give wherever soft and stiff ones both take part. A cross-section is for direct capture by many phonons alone, into one final structure, and is the coefficient over √(3kT/m), with the density-of-states mass. It leaves out capture through excited or hydrogen-like states, other vibrations, Auger capture and light, so a real one can be far larger. The carrier is taken to be in its band, though many oxides trap holes by themselves. A host's atom between the sites, with an empty site beside it, has sometimes just swung aside by about 1 Å, with its bonds whole. A small v is a vacancy.", "notes_with_values_in_HSE06_unless_they_name_another_method": ["In this host HSE06 traps a hole with no defect, about 0.24 eV from its band's edge. So a defect binds one only by as much as its level is deeper than that.", "Some of these results are doubtful; see the notes after them."], "band_gap_eV": {"HSE06": 4.21, "DD-r²SCAN": 5.54, "HISS": 5.39, "r²SCAN": 3.02}, "level_above_valence_band_eV": {"HSE06": 0.4, "DD-r²SCAN": 1.18, "HISS": 0.99, "r²SCAN": -0.29}, "distance_between_the_minima_u½Å": {"HSE06": 2.44, "DD-r²SCAN": 2.55, "HISS": 2.63, "r²SCAN": 1.81}, "longest_move_of_an_atom_Å": {"HSE06": 0.17, "DD-r²SCAN": 0.19, "HISS": 0.2, "r²SCAN": 0.11}, "part_of_each_relaxation_energy_from_ions_beyond_the_cell_eV": 0.3, "states": [{"charge": 2, "net_spin_μB": 2, "structure_in_HSE06": "One Ca lies 0.99 Å from a 4-fold site of Ga, with 6 O at 2.11 to 2.57 Å and 1 Cl at 2.60 Å. One Cl lies 0.34 Å from a 3-fold site of O, with 2 Ga at 2.36 Å, 1 Ca at 2.60 Å and 5 O at 2.91 to 2.96 Å. Those two atoms are 2.60 Å apart.", "relaxation_is_a_rough_one_from_an_extended_curve_in": "HSE06 and r²SCAN", "relaxation_energy_eV": {"HSE06": 1.03, "DD-r²SCAN": 1.22, "HISS": 1.29, "r²SCAN": 0.58}, "phonon_energy_meV": {"HSE06": 33, "DD-r²SCAN": 34, "HISS": 34, "r²SCAN": 24}, "Huang_Rhys_factor": {"HSE06": 26.0, "DD-r²SCAN": 31.0, "HISS": 33.0, "r²SCAN": 15.0}}, {"charge": 1, "net_spin_μB": 1, "structure_in_HSE06": "One Ca lies 0.98 Å from a 4-fold site of Ga, with 6 O at 2.08 to 2.61 Å and 1 Cl at 2.62 Å. One Cl lies 0.34 Å from a 3-fold site of O, with 2 Ga at 2.34 to 2.36 Å, 1 Ca at 2.62 Å and 5 O at 2.91 to 2.94 Å. Those two atoms are 2.62 Å apart.", "relaxation_energy_eV": {"HSE06": 1.25, "DD-r²SCAN": 1.39, "HISS": 1.44, "r²SCAN": 0.71}, "phonon_energy_meV": {"HSE06": 38, "DD-r²SCAN": 39, "HISS": 39, "r²SCAN": 35}, "Huang_Rhys_factor": {"HSE06": 29.0, "DD-r²SCAN": 31.0, "HISS": 33.0, "r²SCAN": 16.0}}], "electron_capture": {"reaction": "Ca_Ga–Cl_O(+2) + e⁻ → Ca_Ga–Cl_O(+1)", "centre": "attractive", "energy_released_eV": {"HSE06": 3.81, "DD-r²SCAN": 4.37, "HISS": 4.4, "r²SCAN": 3.31}, "barrier_rests_on_an_extended_curve_in": "HSE06, DD-r²SCAN, HISS and r²SCAN", "Marcus's_barrier_eV": {"HSE06": 1.57, "DD-r²SCAN": 1.8, "HISS": 1.68, "r²SCAN": "over 2.5"}, "emitted_light_eV": {"HSE06": 2.56, "DD-r²SCAN": 2.98, "HISS": 2.96, "r²SCAN": 2.6}, "its_width_at_0_K_eV": {"HSE06": 0.56, "DD-r²SCAN": 0.6, "HISS": 0.6, "r²SCAN": 0.47}, "doubts_on_the_cross_section": "In HSE06 the capture releases over three times its relaxation energy, where one vibration gives far too little, and other routes usually take over. The coupling along the line is very weak, as it is where symmetry forbids it, so other vibrations, or a band just past the edge, may carry the capture. An attractive centre often captures much faster through its hydrogen-like states.", "direct_multiphonon_cross_section_at_300_K_cm²": {"HSE06": "under 1e-24", "DD-r²SCAN": "under 1e-24", "HISS": "under 1e-24", "r²SCAN": "under 1e-24"}, "in_HSE06": {"coupling_eV_per_u½Å": 0.0035, "coupling_taken_at": "Ca_Ga–Cl_O(+2)", "Sommerfeld_factor_at_300_K": 15.0}}, "hole_capture": {"reaction": "Ca_Ga–Cl_O(+1) + h⁺ → Ca_Ga–Cl_O(+2)", "centre": "repulsive", "energy_released_eV": {"HSE06": 0.4, "DD-r²SCAN": 1.18, "HISS": 0.99, "r²SCAN": -0.29}, "barrier_rests_on_an_extended_curve_in": "r²SCAN", "barrier_on_the_curves_eV": {"DD-r²SCAN": 0.0, "HISS": 0.02}, "Marcus's_barrier_eV": {"HSE06": 0.12, "DD-r²SCAN": 0.0, "HISS": 0.03, "r²SCAN": 0.34}, "absorbed_light_that_frees_the_carrier_eV": {"HSE06": 1.65, "DD-r²SCAN": 2.56, "HISS": 2.43, "r²SCAN": 0.42}, "doubts_on_the_cross_section": "A point charge overstates the repulsion of so heavy or weakly screened a carrier.", "direct_multiphonon_cross_section_at_300_K_cm²": {"HSE06": 4.3e-21, "DD-r²SCAN": 2.9e-19, "HISS": 1.4e-19, "r²SCAN": "under 1e-24"}, "its_range_among_the_hybrids_in_decades": 1.8, "in_HSE06": {"coupling_eV_per_u½Å": 0.027, "coupling_taken_at": "Ca_Ga–Cl_O(+2)", "Sommerfeld_factor_at_300_K": 1.4e-05, "coefficient_at_300_K_cm³_per_s": 2.6e-14, "cross_section_cm²": {"150 K": 3.6e-23, "450 K": 4.7e-20}, "its_activation_energy_near_300_K_eV": 0.17}}, "agreement_between_methods": {"the_level_lies": {"in the gap's lower half": "HSE06, DD-r²SCAN and HISS", "outside the gap": "r²SCAN"}, "the_lower_barrier_on_the_curves_is": {"the hole's": "HSE06, DD-r²SCAN, HISS and r²SCAN"}, "the_electron's_capture_is": {"inverted": "HSE06, DD-r²SCAN, HISS and r²SCAN"}, "the_hole's_capture_is": {"not inverted": "HSE06, DD-r²SCAN, HISS and r²SCAN"}, "range_of_λ_among_the_hybrids_as_percent_of_its_mean": 18}, "atoms_in_HSE06": {"orbital_that_takes_the_carrier": "By Löwdin's projections at x = 0.5 and one k-point, which can make like atoms differ, it has 68% on O3 (mostly p) and 8% on O6 (mostly p), and 2% on the half of the atoms that is furthest from the defect.", "bonds_and_near_distances_that_change_most_Å_from_+2_to_+1": ["O3–Ga3 1.997 → 1.840", "Ga4–O3 1.888 → 1.782", "O3–Ca1 2.182 → 2.081", "Ga3–O5 2.198 → 2.292", "O4–Ca1 2.421 → 2.495", "O7–Ca1 2.992 → 3.042"], "columns": "atom | place at x = 0, in Å from the defect's middle | move to x = 1, in Å | moments at x = 0 and 1, in μB | Bader charges likewise", "nearest_atoms": ["Ca1 | 0.57 0.09 1.17 | 0.02 -0.10 -0.01 | 0.03 0.02 | 1.57 1.56", "Cl1 | -0.57 -0.09 -1.17 | -0.01 0.02 -0.02 | 0.01 0.00 | -0.66 -0.66", "O2 | 1.43 1.90 0.37 | -0.01 -0.03 0.02 | 0.41 0.44 | -1.10 -1.08", "O3 | 1.23 -1.92 0.63 | 0.06 0.05 -0.09 | 0.77 0.00 | -0.82 -1.36", "Ga1 | -0.01 1.57 -2.75 | 0.00 0.00 -0.01 | 0.00 0.00 | 2.02 2.01", "Ga2 | 0.02 -1.74 -2.75 | 0.01 -0.01 0.03 | 0.00 0.00 | 2.02 2.01", "O4 | 0.55 1.36 3.23 | -0.01 0.01 0.01 | 0.00 0.00 | -1.36 -1.36", "O5 | 2.80 -0.08 2.32 | 0.00 0.04 0.03 | 0.00 0.00 | -1.36 -1.37", "O6 | 0.56 -1.54 3.16 | -0.03 0.02 0.12 | 0.08 0.00 | -1.31 -1.35", "O7 | 3.23 -0.12 -0.18 | 0.08 0.02 -0.02 | 0.01 0.00 | -1.34 -1.34", "O8 | 1.86 -1.64 -2.18 | 0.04 0.01 -0.10 | 0.03 0.00 | -1.32 -1.33", "Ga3 | 3.19 -1.71 0.91 | -0.09 -0.04 -0.05 | 0.01 0.00 | 2.04 2.03", "Ga4 | -0.02 -3.29 0.27 | 0.13 0.10 0.03 | 0.01 0.00 | 1.99 1.98"]}, "curves_in_HSE06": {"columns": "x | Q in u½Å | the cell's energy in eV above its own minimum, of Ca_Ga–Cl_O(+2) | of Ca_Ga–Cl_O(+1). Brackets mark a point that the curve leaves out, as one charge's electrons are changing their state there or before it, and a dash one that wasn't obtained.", "points": ["-1.85 | -4.53 | 2.594 | –", "-1.35 | -3.30 | 1.395 | –", "-0.88 | -2.15 | 0.597 | –", "-0.43 | -1.05 | 0.142 | (1.591)", "0.00 | 0.00 | 0.000 | 0.952", "0.25 | 0.61 | 0.048 | 0.551", "0.50 | 1.22 | 0.189 | 0.251", "0.75 | 1.83 | 0.411 | 0.064", "1.00 | 2.44 | (0.665) | 0.000", "1.37 | 3.35 | (0.888) | 0.149", "1.74 | 4.26 | – | 0.612", "2.11 | 5.15 | – | 1.413", "2.48 | 6.07 | – | 2.615"]}, "host_crystal": {"primitive_cell_Å": ["0.0000 3.0398 0.0000", "-1.3888 0.0000 5.6410", "6.1283 -1.5199 0.0022"], "supercell_matrix": [[-2, -2, -1], [-4, 1, 0], [1, -1, -2]], "nearest_image_Å": 12.6, "means_over_directions_in_r²SCAN": {"optical_permittivity": 3.78, "static_permittivity": 11.0, "mean_longitudinal_optical_phonon_meV": 80}, "masses_of_one_band_and_valley_in_HSE06": {"electron": {"density_of_states": 0.27, "harmonic_mean": 0.27}, "hole": {"density_of_states": 3.7, "harmonic_mean": 3.6}}}, "notes_on_the_results": {"notes_with_values_in_HSE06_unless_they_name_another_method": ["This Ca_Ga–Cl_O(+1) lies 0.06 eV above the lowest that was found at that charge, which lies on site 1 of O's 3 kinds (3 Ga at a mean 1.91 Å in the crystal) and site 2 of Ga's 2 kinds (6 O at a mean 2.00 Å in the crystal). The level between the two charges' lowest states, which needs a change of site, is at 0.33 eV from the valence band's edge.", "In r²SCAN the level lies outside the gap, so one of the two charges would give up its carrier to a band."]}, "run_times": ["HSE06 relaxation and search for lower electronic states in our DFT code, 4 runs (170 atoms): 33 to 43 s each on one H100.", "HSE06 in our DFT code: both charges' relaxations, the points of both curves, and the searches for lower electronic states (170 atoms): 269 s on one H100.", "HSE06 relaxation of the perfect supercell, and band edges in the primitive cell, in our DFT code (170 atoms): 19 s on one H200.", "HSE06 electron–phonon couplings with the band edges in our DFT code (170 atoms): 200 s on one H100.", "DD-r²SCAN in our DFT code: both charges' relaxations, the points of both curves, and the searches for lower electronic states (170 atoms): 350 s on one H100.", "DD-r²SCAN relaxation of the perfect supercell, and band edges in the primitive cell, in our DFT code (170 atoms): 17 s on one H200.", "HISS in our DFT code: both charges' relaxations, the points of both curves, and the searches for lower electronic states (170 atoms): 357 s on one H100.", "HISS relaxation of the perfect supercell, and band edges in the primitive cell, in our DFT code (170 atoms): 51 s on one H200.", "r²SCAN in our DFT code: both charges' relaxations, the points of both curves, and the searches for lower electronic states (170 atoms): 1,551 s on 32 vCPUs (AMD EPYC 9755).", "r²SCAN relaxation of the perfect supercell, and band edges in the primitive cell, in our DFT code (170 atoms): 20 s on 32 vCPUs (AMD EPYC)."]}